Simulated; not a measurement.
{"formula": "CaZr(SO4)3", "space_group": "R3c", "property": "piezoelectric response", "method": {"name": "r²SCAN, from the Berry phases and stresses of strained cells, the Born charges and the vibrations at Γ, at 0 K", "program": "dft", "known_error": "In our tests of r²SCAN on three crystals like wurtzite, d₃₃ was 2 to 20% from the measured one, and a soft crystal's coefficients, or those whose electrons' and atoms' parts largely cancel, can be much further off."}, "notes": ["The coefficients are the independent ones of one domain, in Voigt's notation, with x along a and y in the plane of a and b. e is for a held strain, and d for a free crystal. Both change sign in the inverted crystal.", "The remaining notes are on the crystal's structure and ground state.", "The gap in r²SCAN is typically 20 to 30% too narrow, by our tests."], "caution": "Some of these results are doubtful; see the notes after them.", "values": {"largest_longitudinal_e_C_per_m2": 0.11, "largest_longitudinal_d_pC_per_N": null, "largest_shear_d_pC_per_N": null, "size_of_hydrostatic_d_pC_per_N": 1.1, "largest_longitudinal_g_mV_m_per_N": null, "largest_thickness_coupling_k2_percent": 0.2, "largest_shear_thickness_coupling_k2_percent": 0.2, "largest_clamped_film_e31f_C_per_m2": 0.08, "largest_harvesting_figure_GPa": 0.11, "e_C_per_m2": {"e15": 0.02, "e22": 0.06, "e31": 0.07, "e33": 0.11}, "d_pC_per_N": null, "elastic_constants_GPa": {"C11": 99.5, "C12": 50.7, "C13": 72.7, "C33": 82.0, "C44": 44.6, "C14": -16.9}}, "structure": {"cell": {"a": 8.993, "c": 23.618}, "sites": [["Ca", "6a", 0, 0, -0.0044], ["Zr", "6a", 0, 0, 0.2075], ["S", "18b", 0.0682, 0.3731, 0.2728], ["O", "18b", 0.0283, 0.2073, 0.5582], ["O", "18b", 0.0747, 0.2132, 0.2585], ["O", "18b", 0.0958, 0.4373, 0.6237], ["O", "18b", 0.1906, 0.4527, 0.3218]], "relaxed_in": "r²SCAN", "starting_structure": "a calculated one from the Materials Project"}, "ground_state": {"method": "r²SCAN", "program": "dft", "energy_above_hull_meV_per_atom": 2, "magnetic_order": "none"}, "notes_on_the_results": {"notes": ["Strain coefficients, for a free crystal, as calculated but too unsure to count: d₁₅ = −0.7, d₂₂ = 1.4, d₃₁ = −1.4 and d₃₃ = 3.9 pC/N.", "The longitudinal e is largest in size along c, at +0.11 C/m². Of that, −0.10 comes from the electrons with the atoms held, and +0.21 from the atoms' shifts, to which the vibration at 943 cm⁻¹ (57% O and 43% S, by kinetic energy) gives +0.35.", "A plate's most nearly longitudinal thickness vibration has a coupling k² of up to 0.2%, with the plate's normal along c. Along it, the static permittivity with the cell held is 7.4, and the stiffness against stretching is 82 GPa. A shear thickness vibration's k² is up to 0.2%, with the normal along (x, y, z) = (0.00, −0.62, 0.79). Its motion is along (x, y, z) = (0.00, 0.77, 0.64), with an e of 0.03 C/m² in size and a stiffness at zero field of 7.1 GPa. The static permittivity along that normal is 7.3.", "In a film that its substrate holds in the plane, the transverse coefficient e₃₁,f, which is the charge on its faces for a stretch in the plane, is up to 0.08 C/m² in size, with the film's normal along (x, y, z) = (0.00, 1.00, 0.02). With that normal, e₃₁,f is −0.08 C/m² for a stretch along (x, y, z) = (1.00, 0.00, 0.00), against −0.04 for one across that. Of the −0.08, +0.05 comes from the electrons with the atoms held, and −0.13 from the atoms' shifts, to which the vibration at 164 cm⁻¹ (69% O and 26% Zr, by kinetic energy) gives −0.26. The harvesting figure e₃₁,f²/ε is up to 0.11 GPa, with the normal along (x, y, z) = (0.00, 1.00, 0.02), where the film's relative permittivity is 7.2.", "The strain coefficients d are too unsure to count one by one, since together they would change by more than a quarter with C₁₁, C₂₂, … C₆₆ each 1 GPa stiffer and the vibrations stiffer by their likely error. Most of that change comes from the vibrations, the lowest of which is at 40 cm⁻¹. So stiffened, the largest longitudinal d would be 2.1 pC/N, a plate's largest voltage coefficient g would be 32.3 mV m/N and the largest shear coefficient would be 2.8 pC/N. The hydrostatic coefficient, which is the polarisation that an equal pressure on all sides gives, is less sensitive, and is 1.1 pC/N in size. The least principal strain coefficient for a field along the polar axis is too unsure to count as a result, since a small error in the forces would change it by more than a quarter.", "Those oversensitive figures came out as follows: the largest longitudinal d 3.9 pC/N, a plate's largest g 59.8 mV m/N, the largest shear coefficient 5.1 pC/N and the least principal strain coefficient −1.4 pC/N."]}, "run_times": {"this_property": ["r²SCAN DFPT Γ-point phonons, permittivity and Born charges with their ground state (34 atoms, 16 k-points, further k-points of its own for the field's response): 83 s on 16 vCPUs (AMD EPYC).", "r²SCAN single point with Berry-phase polarisation, 3 runs (34 atoms, 3×3×3 k-mesh): 17 to 28 s each on 4 vCPUs (AMD EPYC), summing to 70 s.", "r²SCAN single point with Berry-phase polarisation, 2 runs (34 atoms, 3×3×3 k-mesh): 15 to 18 s each on 16 vCPUs (Intel Xeon).", "Together these used 36 vCPU-minutes."]}}